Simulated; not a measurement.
{"formula": "Zr2TiAl3", "space_group": "P6_3/mmc", "property": "magnetic ordering temperature, exchange couplings and magnons", "method": {"name": "r²SCAN linear response, with a classical Monte Carlo", "program": "The DFT code and UppASD 6.0.2"}, "notes": ["The spins are turned slightly, with all the electrons free to relax, and the energy is mapped on E = −Σ J e·e over pairs of unit vectors, so a positive J favours parallel spins.", "The Curie–Weiss temperature is much rougher than an ordering temperature, and can have the wrong sign where couplings compete.", "A coupling's neighbours are the number of such pairs that an atom of its first site has, on average.", "The remaining notes are on the crystal's structure and ground state.", "r²SCAN can give a metal moments that are too large, or that the real one lacks, and can choose the wrong order."], "caution": "Some of these results are doubtful; see the notes after them.", "values": {"curie_temperature_K": 92, "mean_field_temperature_K": 103, "curie_weiss_temperature_K": 103, "model_keeps_the_order": true, "magnon_bandwidth_meV": 102, "spin_wave_stiffness_meV_Å2": 600, "exchange_stiffness_pJ_per_m": 1.8, "mean_spins_with_what_they_induce_μB": {"Ti": 0.84}, "chief_couplings": [{"pair": "Ti–Ti", "distance_Å": 4.36, "neighbours": 2, "J_meV": 3.74}, {"pair": "Ti–Ti", "distance_Å": 5.41, "neighbours": 6, "J_meV": 0.63}, {"pair": "Ti–Ti", "distance_Å": 6.95, "neighbours": 12, "J_meV": 0.74}, {"pair": "Ti–Ti", "distance_Å": 8.72, "neighbours": 2, "J_meV": -0.7}, {"pair": "Ti–Ti", "distance_Å": 10.34, "neighbours": 12, "J_meV": 0.29}, {"pair": "Ti–Ti", "distance_Å": 11.67, "neighbours": 12, "J_meV": 0.16}, {"pair": "Ti–Ti", "distance_Å": 13.07, "neighbours": 2, "J_meV": -0.49}]}, "structure": {"cell": {"a": 5.413, "c": 8.715}, "sites": [["Zr", "4f", "1/3", "2/3", 0.0534], ["Ti", "2a", 0, 0, 0], ["Al", "6h", 0.8287, 0.6574, 0.25]], "relaxed_in": "r²SCAN", "starting_structure": "a calculated one from the Alexandria database"}, "ground_state": {"method": "r²SCAN", "program": "dft", "energy_above_hull_meV_per_atom": 33, "magnetic_order": "ferromagnetic"}, "notes_on_the_results": {"notes": ["In this calculation it is a metal.", "All of one atom's couplings add up to: Ti +26.7 meV. The model fades them out between 12 and 24 Å, and each sum is of the faded ones, though the chief couplings are given whole.", "In the model this order is stable against every small turn, so no spiral, canting or other order lies lower.", "Moments this small change their size as they turn, which the model leaves out, so the temperatures may be wrong by a factor of two or more.", "The magnons are from linear spin-wave theory without anisotropy. Their stiffness is the geometric mean of three principal values that run from 400 to 740 meV Å². The higher magnons would be broadened by the electrons' spin flips. The model holds these small moments at a fixed size, so its magnons may be far off.", "The response is on a k-mesh of 486 points, with a smearing of 0.1 eV.", "A metal's distant couplings converge slowly. In our test on 142 metals of up to 16 atoms, by the force theorem, a k-mesh 1.5 times as fine, with the couplings faded out by 36 Å, changed the mean-field temperature by a median 1%. It changed those stiffnesses and magnon speeds that we would give as values by a median 3%, and one in ten by over 14%, and it reversed the order's stability against small turns in 9 of the metals."]}, "run_times": {"this_property": ["r²SCAN single point (12 atoms, 75 k-points, spin-polarised, light settings): 11 s on 4 vCPUs (AMD EPYC).", "r²SCAN single point with exchange couplings (12 atoms, 486 k-points, spin-polarised): 8.3 min on 8 vCPUs (Intel Xeon).", "UppASD, classical Heisenberg Monte Carlo temperature scan with the model's ground state and spin waves (2 spins and 550 couplings per cell, supercells of some thousands of spins): 4.2 min on 2 vCPUs (Intel Xeon).", "Together these used 76 vCPU-minutes."]}}